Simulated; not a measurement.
{"formula": "Ag2BeSiS4", "space_group": "I-4", "property": "spin–orbit splittings at the band edges", "method": {"name": "r²SCAN with spin–orbit coupling", "program": "dft", "known_error": "In our tests on 11 semiconductors with no atom heavier than tellurium, r²SCAN's split-off energies were typically 5% under the measured ones (in Carrier and Wei, arXiv:cond-mat/0403409), while its gaps are usually too narrow, and its spin splittings have had only one test against measurement (Sakano et al., arXiv:1205.3005)."}, "notes": ["The bands, and so the gap, were made self-consistent with spin–orbit coupling, with no atom moved.", "Coordinates of k are in the reciprocal axes of the conventional cell.", "The remaining notes are on the crystal's structure and ground state.", "r²SCAN puts Cu's and Ag's filled d levels too high, so such a compound's gap is typically 0.6 to 1.1 eV too narrow, and can close."], "structure": {"cell": {"a": 5.63, "c": 9.645}, "sites": [["Ag", "2a", 0, 0, 0], ["Ag", "2c", 0, 0.5, 0.25], ["Be", "2b", 0, 0, 0.5], ["Si", "2d", 0, 0.5, 0.75], ["S", "8g", 0.1858, 0.25, 0.6232]], "relaxed_in": "r²SCAN", "starting_structure": "a calculated one from the Alexandria database"}, "values": {"r²SCAN_gap_without_the_coupling_eV": 2.7, "r²SCAN_gap_with_the_coupling_eV": 2.68, "valence_top_at": "near k = (0.62, 0.04, 0)", "conduction_bottom_at": "Γ", "valence_spin_splitting_meV": 10, "conduction_spin_splitting_meV": 0, "conduction_spin_splitting_coefficient_α_eV_Å": "under 0.05"}, "ground_state": {"method": "r²SCAN", "program": "dft", "energy_above_hull_meV_per_atom": 0, "magnetic_order": "none"}, "notes_on_the_results": {"notes": ["Without the coupling, neither edge is a threefold level that lies clear of the other bands, so no split-off energy is given.", "Spins at the valence edge: the band's two branches lie 9.7 meV apart. The edge is a valley away from the k-points at which time reversal makes them meet, so it has no Rashba coefficient. Of such points the band comes nearest to the edge at Γ, 153 meV lower, near which its branches part by 2αk, with α of 0.07 eV Å across [0 0 1] and next to nothing along it.", "Spins at the conduction edge: the band's two branches lie within 1 meV of each other. Near Γ they have no splitting that is linear in k, or one with a coefficient under 0.05 eV Å."]}, "run_times": {"this_property": ["r²SCAN+SOC single point with band energies (8 atoms, 4×4×4 k-mesh, with a search for the band edges): 28 s on 16 vCPUs (AMD EPYC)."]}}